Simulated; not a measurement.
{"formula": "CsGdTe4", "space_group": "P4/nbm", "property": "effective masses", "method": {"name": "r²SCAN+rVV10 without spin–orbit coupling or phonons, as the bare bands' conductivity masses, averaged over each edge's carriers at 300 K", "program": "The DFT code and BoltzTraP2 26.3.1", "known_error": "We have no test on magnets, whose masses depend strongly on the functional."}, "notes": ["A carrier's mass is the harmonic mean over directions.", "The distance to the next band is the least at one k-point, among the states within 0.1 eV of the edge.", "Spin–orbit coupling on its heavy atoms can change the masses markedly.", "The moments are held in their order, which a real crystal may have lost at 300 K. Another order, even of nearly the same energy, can halve or double a heavy mass.", "Values are capped at 50 mₑ. A heavier mass is only rough, and the interpolation's noise can make it far too light.", "The remaining notes are on the crystal's structure and ground state.", "r²SCAN+rVV10 can choose the wrong magnetic order, or give one to a crystal that really has none."], "caution": "The crystal's structure or ground state is in some doubt; see the notes after the results.", "structure": {"origin_choice": 2, "cell": {"a": 6.879, "c": 9.424}, "sites": [["Cs", "2a", 0.25, 0.25, 0], ["Gd", "2b", 0.25, 0.25, 0.5], ["Te", "8m", 0.1061, 0.8939, 0.3048]], "relaxed_in": "r²SCAN+rVV10", "starting_structure": "a measured one from the Crystallography Open Database"}, "values": {"electron_mass_mₑ": 0.77, "electron_masses_by_direction_mₑ": {"in the ab plane": 0.54, "along c": 4.7}, "electron_density_of_states_mass_mₑ": 2.1, "effective_density_of_conduction_states_at_300_K_per_cm3": 7.4e+19, "distance_to_the_next_conduction_band_of_its_spin_eV": 0.0, "hole_mass_mₑ": 0.47, "hole_masses_by_direction_mₑ": {"in the ab plane": 0.32, "along c": "over 50"}, "hole_density_of_states_mass_mₑ": 1.1, "effective_density_of_valence_states_at_300_K_per_cm3": 2.9e+19, "distance_to_the_next_valence_band_of_its_spin_eV": 0.63}, "ground_state": {"method": "r²SCAN+rVV10", "program": "dft", "energy_above_hull_meV_per_atom": 0, "magnetic_order": "antiferromagnetic"}, "notes_on_the_results": {"notes": ["Holes: 0.32 mₑ in the ab plane and 100 along c, with a harmonic mean of 0.47. Their density-of-states mass, with all bands and valleys, is 1.11 mₑ. At the edge's own wavevector, the next band of its spin lies 0.70 eV lower. Among the states within 0.1 eV of the edge, that vertical distance falls to about 0.63 eV.", "The magnetic cell is twice as large as the crystal's primitive cell. That folds the bands, so the next band can be the same one, brought from another wavevector.", "The remaining notes are on the crystal's structure and ground state.", "In r²SCAN+rVV10, a gap as narrow as this crystal's is often half the real one, or less."]}, "run_times": {"this_property": ["r²SCAN+rVV10 single point with band energies, 7 runs (24 atoms, 48 k-points, spin-polarised): from 47 s (bands at 2 k-points) to 4.4 min (bands at 320 k-points) on 16 vCPUs (AMD EPYC), summing to 18 min.", "BoltzTraP2, band interpolation and Boltzmann transport (24 atoms, 18 bands, 580 irreducible k-points): 11 s on 4 vCPUs (AMD EPYC).", "Together these used 4.9 vCPU-hours."]}}